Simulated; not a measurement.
{"title": "H₂O(g) → OH* + H*, at two bonded surface atoms (bare In and bare P) on InP(110)", "sort": "dissociative adsorption", "process": "epitaxy on InP from the vapour, or its doping, pretreatment or contamination", "equation": "H₂O(g) → OH* + H*", "surface": "InP(110): unreconstructed, and the face of cleavage rather than the usual one of growth. It is clean. The site is two bonded surface atoms (In and P), which are bare. In the equation, * marks a group on the surface.", "molecules": ["water"], "series": [{"series": "dissociative adsorption, as the reaction changes (crystal: InP; face: (110); cover of the other sites: none; at two bonded surface atoms (bare In and bare P))", "what_changes": "the reaction", "here": "H₂O(g) → OH* + H*"}, {"series": "dissociative adsorption, as the face changes (reaction: H₂O(g) → OH* + H*; crystal: InP; cover of the other sites: none)", "what_changes": "the face", "here": "(110), at two bonded surface atoms (bare In and bare P)"}, {"series": "dissociative adsorption, as the crystal changes (reaction: H₂O(g) → OH* + H*; face: (110); cover of the other sites: none; site: two bonded surface atoms)", "what_changes": "the crystal", "here": "InP, at two bonded surface atoms (bare In and bare P)"}, {"series": "dissociative adsorption, as the site changes (reaction: H₂O(g) → OH* + H*; crystal: InP; face: (110); cover of the other sites: none)", "what_changes": "the site", "here": "at two bonded surface atoms (bare In and bare P)"}], "method": {"slab": "The slab has 5 atomic layers, and was built at the bulk's r²SCAN+rVV10 lattice constants. Its lowest layer is held, as is the underside's ending of H. The top's reconstruction and cover were chosen, and weren't tested against others. For this record DFT relaxed all but the 24 held atoms of the slab's 72 (In₃₀P₃₀H₁₂), in a periodic cell of 12.49 by 11.77 Å at 90° (1.47 nm²) that is 25 Å high. Any DFT that went into making the slab beforehand, as for its lattice constants, was done in our DFT code, another plane-wave PAW code.", "dft": "Plane-wave PAW DFT in VASP 6.6.1, with a cutoff of 500 eV, a 2×2 mesh of k-points shifted from Γ by 0.5 and 0.5 of a step, Gaussian smearing of 0.02 eV and a dipole correction. Each gas is one molecule in a box, at the same cutoff. The PAW datasets are VASP's H_GW, In_d, O_GW_new and P_h, whose projectors are applied in real space on slabs. Structures were converged on r²SCAN+rVV10's own forces, to 0.03 eV/Å unless a doubt says otherwise, by our optimiser, in which a learned potential only chooses the next point. Each energy is then a single point from a fresh start, with its total moment held at a whole number. Where a closed shell on a slab had orbitals that polarise easily, or a narrow gap, a start with opposed moments was tried too, and a triplet if that won, if the gap was narrow or, in r²SCAN+rVV10, if one atom had filled and empty levels close together. A molecule with a small gap was tried at other total moments. Other methods began from r²SCAN+rVV10's moments, and on a slab kept an open shell's total. The lowest state is given, and that search can miss a lower one. The values in HSE06-D3(BJ), rev-vdW-DF2 and RPBE are such single points on r²SCAN+rVV10's structures, and not those methods' own minima or saddles. RPBE has no dispersion term, so can put a state that dispersion binds, as it does a large adsorbed molecule, far too high. Short launches in RPBE start each run, seed its spins, and print the charges of r²SCAN+rVV10's orbitals, which they then hold still. Their energies and forces, of which VASP can warn, aren't used.", "search": "Paths were searched with the potential PET-MAD (PET-MAD-S 1.6, learned from r²SCAN without spin), with D3(BJ) added. From 2 choices of reacting atoms it relaxed 105 poses with the bonds half made, tried to climb from 17 of them to saddles, and drove the bonds from 10 other starts, and found 18 paths, repeats included. The choices were of these sorts: OH goes to the In atom and H to the P atom; OH goes to the P atom and H to the In atom. 4 of the lowest paths were then tried in DFT. The record gives one that runs downhill from the gas if there is one, and otherwise the lowest, preferring those without side reactions. Each saddle has a negative curvature in DFT, and was followed down on both sides. A lower path, or another reaction altogether, may exist. Any barrier between the gas and the path's start wasn't searched for in DFT.", "zero_point_terms": "They are harmonic, from the vibrations of 9 atoms at and around the reacting bonds, with all the others held. Each is for r²SCAN+rVV10's own states, and needn't suit a method whose value is between others. DFT's are from central differences of 0.03 Å, which soften the turning of an X–H, so that a free H₂'s or HF's reads up to about 200i cm⁻¹. "}, "known_errors": ["This sort of step missed our check against measurements. Against 3 measured activation energies of hydrides' and HCl's sticking on Si(001) and Ge(001), with zero-point terms added and the lowest of our mechanisms for each, r²SCAN+rVV10 was off by 0.33 eV on average (98% of their mean size), and too low in each. On the same structures the error was 0.26 eV (77%) in HSE06-D3(BJ), 0.21 eV (62%) in rev-vdW-DF2, 0.19 eV (57%) in RPBE. An apparent activation energy of sticking is only a rough measure of the saddle's energy from the gas. These checks, and any counts of repeated searches, are from calculations in our DFT code, another code. On our DFT code's structures for 81 cases, VASP's barriers and energies differed from that code's by a mean 0.016 eV in r²SCAN+rVV10 (1.4% of their mean size), by 0.009 eV or less in HSE06-D3(BJ) and RPBE (under 1%), and by 0.031 eV in rev-vdW-DF2 (3%). In the 38 quickest of 64 cases that were repeated whole, r²SCAN+rVV10's values differed by a median 0.013 eV (1%). But three of those searches ended with another path or site, and had values up to fourfold, or 1.5 eV, apart.", "In 94 random steps of this kind, a second search with two to four times the tries found a path more than 0.1 eV lower, or one with no barrier, in 6, where barriers averaged 1.0 eV. Six slower ones hadn't ended, and neither search can find a mechanism that wasn't among its routes.", "In our DFT code, a finer k-mesh moved barriers and reaction energies by under 0.01 eV on average (under 1%), and by 0.17 eV at most.", "Energies are electronic ones, extrapolated to no smearing, with no zero-point, thermal or entropy terms and no spin–orbit coupling. They hold for this slab and coverage, and the slab's size wasn't varied for this case."], "reacting_bonds": {"site_and_mechanism": "OH goes to the In atom and H to the P atom", "bonds_to_form": ["O73–In8", "H74–P4"], "bonds_to_break": ["O73–H74"]}, "outcome": "Two saddles were found on the path.", "values": [{"quantity": "barrier", "definition": "The energy of saddle 2 less that of the path's start. It's the path's largest rise from a minimum to a later saddle.", "eV": {"r²SCAN+rVV10": 1.42, "HSE06-D3(BJ)": 1.61, "rev-vdW-DF2": 1.27, "RPBE": 1.39}, "agreement": "The slab's 3 methods with dispersion span 0.34 eV, or 24% of r²SCAN+rVV10's value.", "zero_point_term_to_add_eV": {"r²SCAN+rVV10": -0.11}}, {"quantity": "saddle's energy from the gas", "definition": "The energy of saddle 2 less that of the reactants apart. It's negative where the saddle lies below the gas's level.", "eV": {"r²SCAN+rVV10": 0.43, "HSE06-D3(BJ)": 0.68, "rev-vdW-DF2": 0.42, "RPBE": 0.9}, "agreement": "The slab's 3 methods with dispersion agree on the sign, and span 0.26 eV, or 60% of r²SCAN+rVV10's value. RPBE, without dispersion, has the same sign as r²SCAN+rVV10.", "zero_point_term_to_add_eV": {"r²SCAN+rVV10": -0.03}}, {"quantity": "reverse barrier", "definition": "The energy of saddle 1 less that of intermediate 1. It's the largest such rise on the way back from the path's end.", "eV": {"r²SCAN+rVV10": 0.16, "HSE06-D3(BJ)": 0.21, "rev-vdW-DF2": 0.13, "RPBE": 0.18}, "agreement": "The slab's 3 methods with dispersion span 0.08 eV, or 50% of r²SCAN+rVV10's value.", "zero_point_term_to_add_eV": {"r²SCAN+rVV10": -0.06}}, {"quantity": "adsorption energy", "definition": "The energy of the path's start less that of the reactants apart. It's negative where the gas binds, before it reacts. Only places near the reacting sites were searched.", "eV": {"r²SCAN+rVV10": -0.99, "HSE06-D3(BJ)": -0.92, "rev-vdW-DF2": -0.85, "RPBE": -0.49}, "agreement": "The slab's 3 methods with dispersion agree on the sign, and span 0.14 eV, or 14% of r²SCAN+rVV10's value. RPBE, without dispersion, has the same sign as r²SCAN+rVV10.", "zero_point_term_to_add_eV": {"r²SCAN+rVV10": 0.09}}, {"quantity": "reaction energy", "definition": "The energy of the path's end less that of the reactants apart. It's negative where the step releases energy. The product is the minimum in which this path ends, and may not be the lowest.", "eV": {"r²SCAN+rVV10": 0.35, "HSE06-D3(BJ)": 0.62, "rev-vdW-DF2": 0.37, "RPBE": 0.8}, "agreement": "The slab's 3 methods with dispersion agree on the sign, and span 0.27 eV, or 77% of r²SCAN+rVV10's value. RPBE, without dispersion, has the same sign as r²SCAN+rVV10.", "zero_point_term_to_add_eV": {"r²SCAN+rVV10": -0.02}}, {"quantity": "reaction energy to the lowest product found", "definition": "The same equation's energy, to the lowest product of a separate search over sites and conformers, which a learned potential proposed and DFT relaxed. No path to that product was calculated. This case's series take this value. Its route or site, before it relaxed: OH goes to the In atom and H to the P atom. In it P4 is bonded to H74, In7, In16 and In8; In8 is bonded to O73, P5, P20 and P4; O73 is bonded to H75 and In8; H74 is bonded to P4.", "eV": {"r²SCAN+rVV10": -0.47, "HSE06-D3(BJ)": -0.39, "rev-vdW-DF2": -0.36, "RPBE": -0.06}, "agreement": "The slab's 3 methods with dispersion agree on the sign, and span 0.11 eV, or 23% of r²SCAN+rVV10's value. RPBE, without dispersion, has the same sign as r²SCAN+rVV10."}], "rate_constants": {"about": "log₁₀ of rates in s⁻¹ over one saddle at one site, by harmonic transition-state theory. Each takes its method's energies, and r²SCAN+rVV10's quantum vibrations of the atoms that the zero-point terms cover, with those under 50 cm⁻¹ raised to that. The spread is that of the methods with dispersion. It isn't the whole error, since tunnelling, other paths, anharmonic motion and the other atoms' entropy are left out. None is given where a barrier is too low for the theory, or from a molecule that the method binds by under 3kT. They haven't been checked against measurements, and aren't rates of growth or etching.", "tables": [{"of": "From the gas over saddle 2. It's for a free site and an ideal gas at 1 Torr, and holds while adsorbed molecules mostly desorb again. None is given where they would mostly fill the site.", "rates": [{"celsius": 400, "log10_per_second": {"r²SCAN+rVV10": -0.7, "HSE06-D3(BJ)": -2.5, "rev-vdW-DF2": -0.6, "RPBE": -4.1}, "spread_in_decades": 1.9}, {"celsius": 550, "log10_per_second": {"r²SCAN+rVV10": 0.0, "HSE06-D3(BJ)": -1.6, "rev-vdW-DF2": 0.0, "RPBE": -2.9}, "spread_in_decades": 1.6}, {"celsius": 700, "log10_per_second": {"r²SCAN+rVV10": 0.4, "HSE06-D3(BJ)": -0.9, "rev-vdW-DF2": 0.5, "RPBE": -2.0}, "spread_in_decades": 1.4}]}, {"of": "From the path's start over saddle 2. The molecule can desorb instead, so this doesn't rank gases by how readily they react.", "rates": [{"celsius": 400, "log10_per_second": {"r²SCAN+rVV10": 2.8, "HSE06-D3(BJ)": 1.4, "rev-vdW-DF2": 3.9, "RPBE": 3.0}, "spread_in_decades": 2.5}, {"celsius": 550, "log10_per_second": {"r²SCAN+rVV10": 4.6, "HSE06-D3(BJ)": 3.4, "rev-vdW-DF2": 5.5, "RPBE": 4.8}, "spread_in_decades": 2.1}, {"celsius": 700, "log10_per_second": {"r²SCAN+rVV10": 5.9, "HSE06-D3(BJ)": 4.9, "rev-vdW-DF2": 6.6, "RPBE": 6.0}, "spread_in_decades": 1.7}]}, {"of": "Backwards from intermediate 1 over saddle 1.", "rates": [{"celsius": 400, "log10_per_second": {"r²SCAN+rVV10": 11.6, "HSE06-D3(BJ)": 11.3, "rev-vdW-DF2": 11.8, "RPBE": 11.5}, "spread_in_decades": 0.5}, {"celsius": 550, "log10_per_second": {"r²SCAN+rVV10": 11.7, "HSE06-D3(BJ)": 11.5, "rev-vdW-DF2": 11.9, "RPBE": 11.7}, "spread_in_decades": 0.4}, {"celsius": 700, "log10_per_second": {"r²SCAN+rVV10": 11.9, "HSE06-D3(BJ)": 11.6, "rev-vdW-DF2": 12.0, "RPBE": 11.8}, "spread_in_decades": 0.4}]}]}, "notes": ["HSE06-D3(BJ)'s exact exchange is on VASP's coarser grid (PRECFOCK = Fast). "], "states": {"about": "All of these are r²SCAN+rVV10's, unless a key names another method. An atom's number is its place in the cell, and a bonded neighbour is any atom within about 1.3 times the sum of the covalent radii, which at a saddle can be a mere contact. Energies count from the surface before the step, with any arriving gas far away. An imaginary wavenumber is from DFT's curvature along a direction that the optimiser's model gave, so its size is roughly a lower limit. Stiff vibrations are the harmonic ones above 1300 cm⁻¹, of the atoms around the reacting bonds alone. A slab's gap and edges are those of the whole thin slab at its k-points, surface states and underside included, so they aren't the material's own. Those points omit Γ, so they can overstate even the slab's gap, and serve only to compare states. Where a molecule has no bound empty level, its LUMO is a state of its box. The dipole is the whole cell's, and is positive where its positive end is on top. Bader's charges are from VASP's smooth valence density, in basins that critic2 found, and in tests lay up to 0.23 e from those of our DFT code (about 6% of Si's, and 10% of H's). ", "in_order": [{"state": "the surface before the step", "is": "a minimum", "bonded_neighbours_Å": {"P4": "In7 2.51, In8 2.51, In16 2.57", "In8": "P5 2.51, P4 2.51, P20 2.52"}, "bader_charges_e": {"P4": -0.8, "In8": 0.84}, "gap_eV": {"r²SCAN+rVV10": 1.96, "HSE06-D3(BJ)": 2.37}, "band_edges_from_the_vacuum_eV": {"r²SCAN+rVV10": {"highest_filled": -5.61, "lowest_empty": -3.66}, "HSE06-D3(BJ)": {"highest_filled": -5.83, "lowest_empty": -3.46}}, "dipole_e_Å": -0.01}, {"state": "the arriving gas", "is": "a molecule of H₂O", "lengths_Å": {"O73–H74": 0.96}, "stiff_vibrations_per_cm": [1631, 3777, 3881], "bonded_neighbours_Å": {"O73": "H75 0.96, H74 0.96", "H74": "O73 0.96"}, "bader_charges_e": {"O73": -1.24, "H74": 0.61}, "homo_lumo_gap_eV": {"r²SCAN+rVV10": 7.2, "HSE06-D3(BJ)": 7.96}}, {"state": "the path's start", "is": "a minimum", "energy_eV": -0.99, "lengths_Å": {"O73–In8": 4.29, "H74–P4": 2.6, "O73–H74": 0.98}, "stiff_vibrations_per_cm": [1627, 3485, 3531], "bonded_neighbours_Å": {"P4": "In8 2.51, In7 2.52, In16 2.58", "In8": "P20 2.51, P4 2.51, P5 2.51", "O73": "H75 0.98, H74 0.98, In2 2.36", "H74": "O73 0.98"}, "bader_charges_e": {"P4": -0.87, "In8": 0.84, "O73": -1.32, "H74": 0.67, "sum over the atoms from the gas": -0.01}, "gap_eV": {"r²SCAN+rVV10": 1.99, "HSE06-D3(BJ)": 2.41}, "dipole_e_Å": 0.04, "other_bonds_since_the_reactants": "In2–O73 formed"}, {"state": "saddle 1", "is": "a saddle", "energy_eV": -0.1, "lengths_Å": {"O73–In8": 4.24, "H74–P4": 1.54, "O73–H74": 1.58}, "angles_deg": {"H74–O73–In8": 43, "O73–H74–P4": 161}, "imaginary_wavenumber_per_cm": 442, "stiff_vibrations_per_cm": [1331, 3793], "bonded_neighbours_Å": {"P4": "H74 1.54, In8 2.53, In7 2.57, In16 2.59", "In8": "P5 2.47, P20 2.49, P4 2.53", "O73": "H75 0.96, In2 2.14", "H74": "P4 1.54"}, "bader_charges_e": {"P4": -0.64, "In8": 0.86, "O73": -1.27, "H74": 0.12, "sum over the atoms from the gas": -0.52}, "gap_eV": {"r²SCAN+rVV10": 1.93, "HSE06-D3(BJ)": 2.36}, "dipole_e_Å": 0.11, "other_bonds_since_the_reactants": "In2–O73 formed"}, {"state": "intermediate 1", "is": "a minimum", "energy_eV": -0.26, "lengths_Å": {"O73–In8": 4.42, "H74–P4": 1.42, "O73–H74": 2.69}, "stiff_vibrations_per_cm": [2394, 3825], "bonded_neighbours_Å": {"P4": "H74 1.42, In8 2.55, In7 2.56, In16 2.61", "In8": "P5 2.46, P20 2.49, P4 2.55", "O73": "H75 0.96, In2 2.06", "H74": "P4 1.42"}, "bader_charges_e": {"P4": -0.2, "In8": 0.86, "O73": -1.28, "H74": -0.38, "sum over the atoms from the gas": -1.05}, "gap_eV": {"r²SCAN+rVV10": 1.88, "HSE06-D3(BJ)": 2.33}, "dipole_e_Å": 0.06, "other_bonds_since_the_reactants": "In2–O73 formed"}, {"state": "saddle 2", "is": "a saddle", "energy_eV": 0.43, "lengths_Å": {"O73–In8": 2.5, "H74–P4": 1.41, "O73–H74": 2.79}, "angles_deg": {"H74–O73–In8": 71, "O73–H74–P4": 98}, "stiff_vibrations_per_cm": [2409, 3768], "bonded_neighbours_Å": {"P4": "H74 1.41, In8 2.47, In7 2.57, In16 2.64", "In8": "P5 2.42, P4 2.47, O73 2.50", "O73": "H75 0.97, In2 2.20, In8 2.50", "H74": "P4 1.41"}, "bader_charges_e": {"P4": -0.15, "In8": 0.99, "O73": -1.3, "H74": -0.41, "sum over the atoms from the gas": -1.1}, "gap_eV": {"r²SCAN+rVV10": 1.83, "HSE06-D3(BJ)": 2.27}, "dipole_e_Å": 0.27, "other_bonds_since_the_reactants": "In2–O73 formed, and In8–P20 parted"}, {"state": "the path's end", "is": "a minimum", "energy_eV": 0.35, "lengths_Å": {"O73–In8": 2.2, "H74–P4": 1.42, "O73–H74": 3.02}, "stiff_vibrations_per_cm": [2382, 3757], "bonded_neighbours_Å": {"P4": "H74 1.42, In8 2.49, In7 2.62, In16 2.64", "In8": "O73 2.20, P5 2.43, P4 2.49", "O73": "H75 0.97, In8 2.20, In2 2.25", "H74": "P4 1.42"}, "bader_charges_e": {"P4": -0.17, "In8": 1.06, "O73": -1.28, "H74": -0.42, "sum over the atoms from the gas": -1.09}, "gap_eV": {"r²SCAN+rVV10": 1.74, "HSE06-D3(BJ)": 2.17}, "dipole_e_Å": 0.32, "other_bonds_since_the_reactants": "In2–O73 formed, and In8–P20 parted"}]}, "structures": {"about": "Positions in Å of the reacting groups and the atoms that hold them, with the vacuum along +z. The slab is periodic in its plane, so two bonded atoms may be printed a cell apart. The minima and saddles are r²SCAN+rVV10's.", "the path's start": "In2 4.16 -0.30 15.49; P4 2.10 4.11 15.93; P5 6.23 4.11 15.94; In7 0.00 5.36 15.34; In8 4.17 5.39 15.30; In16 2.10 2.85 13.68; P20 4.17 7.30 13.67; O73 4.15 1.47 17.04; H74 3.39 2.07 16.91; H75 4.92 2.06 16.93", "saddle 1": "In2 4.00 -0.10 15.65; P4 2.19 4.20 15.72; P5 6.32 4.08 15.98; In7 -0.08 5.34 15.36; In8 4.36 5.42 15.29; In16 2.13 2.81 13.53; P20 4.18 7.30 13.67; O73 3.37 1.59 16.82; H74 2.61 2.92 16.46; H75 3.84 1.75 17.64", "saddle 2": "In2 4.12 0.04 15.58; P4 1.82 4.25 15.64; P5 6.63 3.79 16.02; In7 -0.32 5.61 15.22; In8 4.29 4.34 15.81; In16 2.03 2.78 13.46; P20 4.16 6.99 14.03; O73 4.01 1.99 16.60; H74 1.50 3.20 16.53; H75 4.38 1.95 17.49", "the path's end": "In2 4.12 -0.14 15.56; P4 1.86 4.18 15.71; P5 6.72 3.65 16.05; In7 -0.29 5.59 15.22; In8 4.29 3.74 16.09; In16 2.03 2.79 13.47; P20 4.16 7.02 14.02; O73 4.01 1.70 16.86; H74 1.36 3.09 16.46; H75 4.51 1.57 17.68"}, "run_times": ["relaxations with the learned potential PET-MAD and D3(BJ) (72 atoms): 23 s on 8 vCPUs (AMD EPYC).", "search for the step's paths with the learned potential PET-MAD and D3(BJ) (75 atoms): 3,281 s on 16 vCPUs (AMD EPYC).", "r²SCAN+rVV10 relaxation in VASP, with the learned potential PET-MAD choosing the steps, 4 runs (72 to 75 atoms): 502 to 1,020 s each on 32 vCPUs (AMD EPYC, Intel Xeon).", "r²SCAN+rVV10 single point in VASP, after a rough start in RPBE, 9 runs (72 to 75 atoms): 437 to 889 s each on 32 vCPUs (AMD EPYC, Intel Xeon).", "r²SCAN+rVV10 relaxation of a molecule in VASP, with the learned potential PET-MAD choosing the steps (3 atoms): 133 s on 8 vCPUs (Intel Xeon).", "r²SCAN+rVV10 single point of a molecule in VASP, after a rough start in RPBE (3 atoms): 155 s on 8 vCPUs (AMD EPYC).", "r²SCAN+rVV10 search for saddles and their ends in VASP, with the learned potential PET-MAD choosing the steps (75 atoms): 11,259 s on 32 vCPUs (Intel Xeon).", "rev-vdW-DF2 single point of a molecule in VASP, after a rough start in RPBE (3 atoms): 42 s on 8 vCPUs (AMD EPYC).", "RPBE single point of a molecule in VASP, after a rough start in RPBE (3 atoms): 24 s on 8 vCPUs (AMD EPYC).", "HSE06-D3(BJ) single point of a molecule in VASP, after a rough start in RPBE (3 atoms): 37 s on 8 vCPUs (AMD EPYC).", "rev-vdW-DF2 single point in VASP, after a rough start in RPBE, 7 runs (72 to 75 atoms): 245 to 552 s each on 32 vCPUs (AMD EPYC, Intel Xeon).", "RPBE single point in VASP, after a rough start in RPBE, 7 runs (72 to 75 atoms): 186 to 309 s each on 32 vCPUs (AMD EPYC, Intel Xeon).", "HSE06-D3(BJ) single point in VASP, after a rough start in RPBE, 7 runs (72 to 75 atoms): 2,128 to 4,203 s each on 32 vCPUs (AMD EPYC).", "r²SCAN+rVV10 force constants by finite differences in VASP, 6 runs (72 to 75 atoms): 7,914 to 9,987 s each on 32 vCPUs (AMD EPYC, Intel Xeon).", "r²SCAN+rVV10 force constants by finite differences in VASP (3 atoms): 594 s on 8 vCPUs (AMD EPYC).", "search for the lowest product with the learned potential PET-MAD and D3(BJ) (75 atoms): 388 s on 16 vCPUs (AMD EPYC)."]}